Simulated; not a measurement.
{"fragment": "H", "formula": "H", "covered_by": "H*, 12 in the cell, or 12.8 a nm²", "face": "NiAl(110)", "about": "Part of a network of reactions for the thermal atomic layer deposition of NiAl on itself. The slab was cut from the crystal at rev-vdW-DF2's lattice (a = 2.881 Å), and is 6.2 Å thick, with its lowest 50% of atoms held and Al and Ni outermost. In rev-vdW-DF2 it had the lowest surface energy of 8 endings of 5 low-index faces that aren't polar, each in its smallest cell, at chemical potentials midway between those of the film's equilibria with its two neighbouring solids. In rev-vdW-DF2's tests of this slab with Cl, CO and an adatom, a finer k-mesh than the energies' moved an energy of adsorption by up to 0.02 eV (1.2%), a wider cell (where the site was the same) by 0.01 eV (1.1%), and more held layers by 0.04 eV (2.9%), where the percentages are of those energies' mean size.", "method": "Plane-wave PAW DFT in our DFT code. rev-vdW-DF2 made the structures and vibrations, from starts that learned potentials proposed, and r²SCAN+rVV10, optB88-vdW and RPBE are single points on those structures. optB88-vdW is close kin to rev-vdW-DF2, so their agreement shows little. RPBE has no dispersion, so it binds large fragments too weakly, to the slab and to each other. A star marks what is adsorbed. Energies are electronic, with no zero-point energy unless they say so. PET-MAD ran with D3 dispersion. The slab is Al32Ni32, with its lowest 32 atoms held, in a cell of 0.94 nm² by 20 Å, with a dipole correction. Its k-mesh is 2×2 shifted for structures and 3×3 for energies, which are extrapolated from a Gaussian smearing of 0.2 eV. Each energy had a search for lower electronic states. rev-vdW-DF2's also tested for a magnet, and the other methods have spin only where it found one. In a bond or a structure the slab's atoms are marked (s) and the layer's (l), and z is from the slab's highest atom under the layer alone. Atoms count as bonded within 1.22 times the sum of their covalent radii plus 0.1 Å, and hollows of different stacking aren't told apart. Wavenumbers are with the slab held still, so by the reduced mass the stretch of a bond to one of its atoms is too low, by up to about half where that atom is much the lighter. The layer is held still too, so the stretch of a heavy atom's bond to one of its light atoms can be several times too low. The layer's copies are spectators, and whatever the equation names is added to them. Every structure has that same count, which stay whole on the slab but are arranged anew, and its energy is taken against the layer alone, as its own search arranged it, which needn't be the lowest way. What is added can squeeze the spectators into the rest of a small cell, which can cost more than on a wide face at this coverage. Only a metal atom that is added, bare or in a complex, may bond to spectators, and not if one of its ligands is their like. Any other bond to one counts as another species, and so as another step. Whether such a layer would form, or last at a process's temperature, isn't tested here.", "the_layer_alone_in_rev-vdW-DF2": {"copies_by_their_bonds": {"H to 1 Al and 2 Ni": 6, "H to 1 Al and 1 Ni": 4, "H to 2 Al and 1 Ni": 2}}, "known_errors": ["Against 9 binding energies of H, O and small molecules on Ru, Rh and Ir, derived from measurements, the mean absolute error was 0.33 eV (29% of the mean size) in rev-vdW-DF2, 0.49 (43%) in r²SCAN+rVV10, 0.33 (29%) in optB88-vdW and 0.29 (25%) in RPBE. In rev-vdW-DF2, all of them were too strong. RPBE's error is mostly that of NH₃ and two alkanes, which it binds too weakly or not at all. In rev-vdW-DF2, 7 differences between them of over 0.2 eV (0.61 on average) were 25% off, and 100% had the right sign. So rev-vdW-DF2 missed our pass mark (0.2 eV and 25%, with differences under 50% off and 85% right in sign). Trends between faces are barely tested. No measured case had a halogen, a precursor or a large ligand, or was on Mo or a compound.", "That check is of clean faces. Among spectators only two values were checked, water's binding among O on Ru and CO's barrier to burning among O on Rh (with 0.44 of a layer, against the measured 0.5), and the mean absolute error was 0.18 eV (20% of the mean size) in rev-vdW-DF2, 0.33 (37%) in r²SCAN+rVV10, 0.18 (21%) in optB88-vdW and 0.27 (30%) in RPBE. These are too few for a pass.", "A lower arrangement may exist. A fragment that is no step's reactant has seldom had such a start.", "Of 161 random states and tops on covered faces, a search twice as long from another seed found one lower by over 0.1 eV for 29 (18%), by 1.12 eV at most, and only a higher one for 25. It found one for 1 of the 2 that had none.", "In 14 random cases with no spin in the narrower cells, VASP's r²SCAN+rVV10 gave the saddles' heights over their two ends within 0.008 eV of this program's on average (1.0% of their mean size), and 0.04 eV at worst."], "search": "The learned potential PET-MAD relaxed 72 starts, and then 32 changes to the lowest. Some were set aside, as a spectator rose out of contact with the slab (4 starts); it bonded to a spectator (4 starts). Another learned potential relaxed the lowest again. DFT relaxed 5 of the proposed structures.", "reaction": "0.5 H2(g) → H*", "its_energy_eV": {"covered": {"rev-vdW-DF2": -0.02, "r²SCAN+rVV10": -0.11, "optB88-vdW": -0.01, "RPBE": 0.1, "range": "0.21 eV, of values near zero (0.10 eV without RPBE)", "signs": "differ, but only by RPBE's"}, "clean": {"rev-vdW-DF2": -0.31, "r²SCAN+rVV10": -0.45, "optB88-vdW": -0.25, "RPBE": -0.18}}, "rise_from_the_clean_face_eV": {"rev-vdW-DF2": 0.28, "r²SCAN+rVV10": 0.34, "optB88-vdW": 0.24, "RPBE": 0.28, "range": "0.10 eV, 35% of their mean size (0.10 eV without RPBE)", "signs": "agree"}, "in_rev-vdW-DF2": {"bonded": "H to 2 Al and 1 Ni", "bonded_on_the_clean_face": "H to 1 Al and 2 Ni", "bonds_to_the_slab_Å": {"H1–Ni(s)": [1.59], "H1–Al(s)": [1.96, 1.98]}, "bader_charge_e": -0.57, "work_function_eV": {"the_layer_alone": 4.63, "with_it": 4.64}, "wavenumbers_cm-1": "681 795 1438", "to_the_nearest_spectators_Å": ["H1–H(l) 2.19", "H1–H(l) 2.40", "H1–H(l) 2.52"], "structure_Å": "H1 0.00 0.00 0.90; Al(s) 1.40 0.85 -0.18; Al(s) -0.12 -1.59 -0.27; Ni(s) -1.14 0.56 -0.06; H(l) -1.32 1.74 0.99; H(l) -2.37 -0.30 0.74; H(l) 1.30 2.15 1.00"}, "run_times": ["a search for a fragment's layers with the learned potential PET-MAD (86 atoms): 990 s on 16 vCPUs (AMD EPYC).", "anneals by molecular dynamics, and relaxations with a learned potential, and not DFT (76 atoms): 105 s on one shared H100.", "relaxations with a learned potential, and not DFT, 2 runs (76 to 77 atoms): 1 s each on one shared H100.", "rev-vdW-DF2 relaxation of a slab in our DFT code, 10 runs (76 to 77 atoms): 22 to 84 s each on 16 vCPUs (AMD EPYC, Intel Xeon).", "rev-vdW-DF2 single point on a slab in our DFT code, with a search for lower electronic states, 5 runs (76 to 77 atoms): 23 to 178 s each on 16 vCPUs (AMD EPYC, Intel Xeon).", "a search for a fragment's poses with the learned potential PET-MAD (65 atoms): 31 s on 16 vCPUs (AMD EPYC).", "a search for a fragment's poses among spectators with the learned potential PET-MAD (77 atoms): 326 s on 16 vCPUs (Intel Xeon).", "r²SCAN+rVV10 single point on a slab in our DFT code, with a search for lower electronic states, 2 runs (76 to 77 atoms): 92 to 225 s each on 16 vCPUs (AMD EPYC, Intel Xeon).", "optB88-vdW single point on a slab in our DFT code, with a search for lower electronic states, 2 runs (76 to 77 atoms): 19 to 24 s each on 16 vCPUs (AMD EPYC).", "RPBE single point on a slab in our DFT code, with a search for lower electronic states, 2 runs (76 to 77 atoms): 27 to 29 s each on 16 vCPUs (Intel Xeon).", "rev-vdW-DF2 force constants of an adsorbate by finite differences in our DFT code (77 atoms): 48 s on 16 vCPUs (AMD EPYC)."]}